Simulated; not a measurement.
{"formula": "Ba3CaF8", "space_group": "I4/mmm", "property": "orbital make-up of the electronic states", "method": {"name": "r²SCAN, with Löwdin's projections of the states", "program": "our DFT code", "known_error": "In our tests on 61 crystals, our DFT code and VASP agreed within 0.05 eV on a centre and 1 point on a share nine times in ten, but another choice of orbitals often changes a share by 10 to 60% of itself, and typically moves a centre by 0.1 eV, or by 0.3 for an early metal's d and 0.7 for a metal's p."}, "notes": ["Our DFT code projects the states on free atoms' orbitals, made orthogonal by Löwdin's method, and our own script averages over energy, so counts and shares are approximate.", "A shell's centre is the mean energy of the middle 80% of its filled states, over all its element's atoms, and its marks are the means around their 10% and 90% points. Its count includes its share of the bonds, so a formally empty shell has one too.", "What a shell has below the lowest energy that is counted, as in the 2s bands of N, O and F, is left out, so its count can be short.", "Energies are from the valence-band top, and states are counted down to −12 eV, or −17 for Ba 5p. A shell may have gaps between its marks, so its centre is a mean and needn't be a level. Weight in a distant band can pull a mark far out, and the centre too.", "The shares of the highest filled and the lowest empty state are means over any states that are degenerate with them. Those within 0.3 eV can differ, since a flatter band nearby can outweigh that state.", "The rest of the states lies in shells that aren't named, such as most elements' outer s, or in no orbital, as between the atoms. At the lowest empty state it is so large that the named shells are a poor description. Most metals' empty p shells aren't projected on, so their neighbours' counts and shares take in part of that weight.", "The empty d shells of Ba and Ca are projected on for the shares, and not for the counts.", "The d shells of Ba and Ca are wide enough to take in part of the neighbours' states, so their weight in the filled states can be too high.", "These states are calculated without spin–orbit coupling, which would split Ba 5p.", "The remaining notes are on the crystal's structure and ground state.", "The gap of a halide in r²SCAN is typically 25 to 35% too narrow, by our tests."], "values": {"filled_shells": {"Ba 5p": {"electrons_per_atom": 5.9, "centre_eV": -8.16, "lower_mark_eV": -8.4, "upper_mark_eV": -6.6}, "F 2p": {"electrons_per_atom": 5.8, "centre_eV": -0.8, "lower_mark_eV": -1.5, "upper_mark_eV": -0.2}}, "shares_within_0.3_eV_of_the_valence_band_top_percent": {"F 2p": 95, "Ba 5d": 1, "the rest": 4}, "shares_within_0.3_eV_of_the_conduction_band_bottom_percent": {"Ba 5d": 66, "F 2p": 9, "Ca 3d": 1, "the rest": 24}, "shares_of_the_highest_filled_state_percent": {"F 2p": 95, "the rest": 4}, "shares_of_the_lowest_empty_state_percent": {"Ba 5d": 24, "F 2p": 4, "Ca 3d": 1, "the rest": 71}}, "structure": {"cell": {"a": 6.019, "c": 11.979}, "sites": [["Ba", "2a", 0, 0, 0], ["Ba", "4d", 0, 0.5, 0.25], ["Ca", "2b", 0, 0, 0.5], ["F", "16m", 0.2343, 0.2343, 0.382]], "relaxed_in": "r²SCAN", "starting_structure": "a calculated one from the Alexandria database"}, "ground_state": {"method": "r²SCAN", "program": "our DFT code", "energy_above_hull_meV_per_atom": 38, "magnetic_order": "none"}, "notes_on_the_results": {"notes": ["The highest energy at which Ba 5p holds most of the states is −7.82 eV, and the next band begins 5.85 eV above that."]}, "run_times": {"this_property": ["Our DFT code, r²SCAN single point with density of states, 2 runs (12 atoms, 5×5×5 k-mesh, 11×11×11 k-mesh for the density of states): 12 to 14 s each on 16 vCPUs (AMD EPYC).", "Of these, the runs added for the analysis of the shells (methods run: r²SCAN) used 3.2 vCPU-minutes.", "Of these, the runs added for the analysis of the band edges (methods run: r²SCAN) used 3.7 vCPU-minutes.", "A calculation may also rest on runs that weren't added for it."]}}